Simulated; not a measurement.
{"formula": "Ba2AlGe3", "space_group": "Fmmm", "property": "orbital make-up of the electronic states", "method": {"name": "r²SCAN, with Löwdin's projections of the states", "program": "our DFT code", "known_error": "In our tests on 61 crystals, our DFT code and VASP agreed within 0.05 eV on a centre and 1 point on a share nine times in ten, but another choice of orbitals often changes a share by 10 to 60% of itself, and typically moves a centre by 0.1 eV, or by 0.3 for an early metal's d and 0.7 for a metal's p."}, "notes": ["Our DFT code projects the states on free atoms' orbitals, made orthogonal by Löwdin's method, and our own script averages over energy, so counts and shares are approximate.", "A shell's centre is the mean energy of the middle 80% of its filled states, over all its element's atoms, and its marks are the means around their 10% and 90% points. Its count includes its share of the bonds, so a formally empty shell has one too.", "Energies are from the Fermi level, and states are counted down to −17 eV. A shell may have gaps between its marks, so its centre is a mean and needn't be a level. Weight in a distant band can pull a mark far out, and the centre too.", "Densities of states are of both spins, and are converged to about 5%, except beside narrow peaks and in dips. Those at the Fermi level are averaged over about 0.1 eV, so beside a steep edge they take in its tail.", "The rest of the states lies in shells that aren't named, such as most elements' outer s, or in no orbital, as between the atoms. Most metals' empty p shells aren't projected on, so their neighbours' counts and shares take in part of that weight.", "The empty d shell of Ba is projected on for the shares, and not for the counts.", "The d shell of Ba is wide enough to take in part of the neighbours' states, so its weight at the Fermi level can be too high.", "These states are calculated without spin–orbit coupling, which would split Ba 5p."], "structure": {"cell": {"a": 8.833, "b": 10.134, "c": 15.103}, "sites": [["Ba", "8f", 0.25, 0.25, 0.25], ["Ba", "8h", 0, 0.2397, 0], ["Al", "8i", 0, 0, 0.3351], ["Ge", "8i", 0, 0, 0.1687], ["Ge", "16n", 0.2444, 0, 0.4159]], "relaxed_in": "r²SCAN", "starting_structure": "a calculated one from the Alexandria database"}, "values": {"filled_shells": {"Ba 5p": {"electrons_per_atom": 6.0, "centre_eV": -13.85, "lower_mark_eV": -14.1, "upper_mark_eV": -13.2}, "Al 3p": {"electrons_per_atom": 2.4, "centre_eV": -3.47, "lower_mark_eV": -10.2, "upper_mark_eV": -0.6}, "Ge 4s": {"electrons_per_atom": 1.4, "centre_eV": -8.89, "lower_mark_eV": -10.8, "upper_mark_eV": -4.3}, "Ge 4p": {"electrons_per_atom": 3.3, "centre_eV": -2.9, "lower_mark_eV": -7.5, "upper_mark_eV": -0.8}}, "states_at_the_fermi_level_per_eV_per_atom": 0.48, "mean_states_per_eV_per_atom_in_ranges_from_the_fermi_level": {"−1.5 to 0 eV": 0.39, "−0.3 to 0 eV": 0.46, "0 to 0.3 eV": 0.54, "0 to 1.5 eV": 0.49}, "shares_at_the_fermi_level_percent": {"Ba 5d": 36, "Ge 4p": 31, "Ge 4s": 12, "Al 3p": 12, "the rest": 9}, "states_at_the_fermi_level_per_eV_per_atom_of_its_element": {"Ba 5d": 0.52, "Al 3p": 0.35, "Ge 4s": 0.12, "Ge 4p": 0.29}}, "ground_state": {"method": "r²SCAN", "program": "our DFT code", "energy_above_hull_meV_per_atom": 73, "magnetic_order": "none"}, "notes_on_the_results": {"notes": ["Within 1.5 eV of the Fermi level the density of states, per eV and atom and averaged over about 0.1 eV, is highest (0.58) at +1.15 eV. Within 1.5 eV of the Fermi level it is lowest (0.21) at −1.25 eV."]}, "run_times": {"this_property": ["Our DFT code, r²SCAN single point with density of states, 2 runs (12 atoms, 6×6×6 k-mesh, 11×11×11 k-mesh for the density of states): 55 to 81 s each on 16 vCPUs.", "Of these, the runs added for the analysis of the shells (methods run: r²SCAN) used 22 vCPU-minutes.", "Of these, the runs added for the analysis of the Fermi level (methods run: r²SCAN) used 15 vCPU-minutes.", "A calculation may also rest on runs that weren't added for it."]}}